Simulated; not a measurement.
{"formula": "ZrTaNb4", "space_group": "C2/m", "property": "electric field gradients and quadrupole couplings", "method": {"name": "r²SCAN", "program": "dft", "known_error": "In our tests on 74 crystals, 83 quadrupole couplings of various elements lay typically 10% from the measured ones, and within 25% four times in five, though small ones can be far off."}, "notes": ["The gradients are for atoms at rest. Vzz is the tensor's principal value of largest size. A coupling is the size of eQVzz/h, for the isotope's tabulated quadrupole moment Q (Stone, IAEA, INDC(NDS)-0833, 2021). A site's number counts its element's sites in the structure's order.", "Spin–orbit coupling is left out, which can move the gradients at and beside Ta. In our tests it moved some heavy elements' by next to nothing, and Bi's in Bi₂Se₃ by over half."], "caution": "Some of these results are doubtful; see the notes after them.", "values": {"sites": {"Zr": {"Vzz_1e21_V_per_m2": 4.11, "asymmetry": 0.34, "isotope": "91Zr", "quadrupole_coupling_size_MHz": 17.5, "highest_NQR_line_MHz": 5.13}, "Ta": {"Vzz_1e21_V_per_m2": 6.34, "asymmetry": 0.61, "isotope": "181Ta", "quadrupole_coupling_size_MHz": 486, "highest_NQR_line_MHz": 100}, "Nb1": {"Vzz_1e21_V_per_m2": 4.14, "asymmetry": 0.68, "Vzz_axis": "at 37° to its shortest bond (to Nb)", "isotope": "93Nb", "quadrupole_coupling_size_MHz": 32.0, "highest_NQR_line_MHz": 5.13}, "Nb2": {"Vzz_1e21_V_per_m2": 3.54, "asymmetry": 0.41, "Vzz_axis": "at 39° to its shortest bond (to Nb)", "isotope": "93Nb", "quadrupole_coupling_size_MHz": 27.4, "highest_NQR_line_MHz": 4.5}}}, "structure": {"cell": {"a": 10.607, "b": 3.332, "c": 6.738, "beta": 109.04}, "sites": [["Zr", "2a", 0, 0, 0], ["Ta", "2c", 0, 0, 0.5], ["Nb", "4i", 0.3261, 0, 0.6541], ["Nb", "4i", 0.3267, 0, 0.1711]], "relaxed_in": "r²SCAN", "starting_structure": "a calculated one from the Alexandria database"}, "ground_state": {"method": "r²SCAN", "program": "dft", "energy_above_hull_meV_per_atom": 54, "magnetic_order": "none"}, "notes_on_the_results": {"notes": ["By Löwdin's projections, Nb1's d orbitals hold 4.41 electrons, and dxy + dx²−y² − (dxz + dyz)/2 − dz² is 0.00, with z along the axis of Vzz; Nb2's d orbitals hold 4.39 electrons, and dxy + dx²−y² − (dxz + dyz)/2 − dz² is +0.03, with z along the axis of Vzz. These counts move charge from anions to cations, so they compare only between sites with like neighbours, and to about 0.03 electron. A positive imbalance makes Vzz more positive, but uneven p orbitals, which aren't counted, often outweigh it.", "At Zr and Ta, a coarser mesh of k-points may change the gradient by up to a quarter, or by 0.04 × 10²¹ V/m² where it is small.", "The remaining notes are on the crystal's structure and ground state.", "The crystal's relaxation began in space group P-1 with 6 atoms in the primitive cell, and ended within 0.03 Å of the higher symmetry of space group C2/m."]}, "run_times": {"this_property": ["r²SCAN single point with electric field gradients, 2 runs (6 atoms): 31 s (1,920 k-points) and 58 s (3,900 k-points) on 16 vCPUs (AMD EPYC).", "r²SCAN single point (6 atoms, 864 k-points): 18 s on 16 vCPUs (AMD EPYC).", "Together these used 29 vCPU-minutes."]}}